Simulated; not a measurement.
{"formula": "LaBiO2Se", "space_group": "P2_1/m", "property": "lattice thermal conductivity", "of": {"temperature_K": 300}, "method": {"name": "the phonons' Boltzmann equation with three-phonon, four-phonon and isotope scattering, and wave-like tunnelling between branches, on forces from r²SCAN", "program": "The DFT code, phono3py 4.13 and FourPhonon 1.3, with our own scripts for the force constants", "known_error": "In our test of r²SCAN near 300 K on 44 crystals that are bonded in three dimensions, it lay typically 13% above single crystals' measured values and 50% above polycrystals', and one in ten was off by a factor of 2."}, "notes": ["The crystal is taken as perfectly ordered, and any mixing of its elements on one kind of site, as in a solid solution, would usually lower the conductivity, and greatly if their masses differ widely.", "The conductivity is a mean over directions, for the perfect lattice as it is at 0 K, whether or not that survives to this temperature.", "The force constants were fitted to the forces in 142 randomly displaced supercells, with Born charges found by perturbation theory with r²SCAN.", "The strongest bonds set the cubic forces' share, which says little of a loosely held atom.", "The carriers' medians are weighted by the heat that each mode carries, and that of the free path needn't be the product of the other two. These medians follow whichever modes still carry the heat, so more scattering can raise them.", "The carriers' speed along a direction is only its part that way, and the figures that name no direction are of the mean.", "Branches are counted from the lowest at each wavevector.", "The phonons' mesh has 945 wavevectors, and a listed mode's share of the heat is that of all its equivalent wavevectors together. The modes nearest Γ also stand for the longer waves that the mesh misses, so their shares, and those of the lowest frequencies, depend on the mesh.", "Tunnelling between branches is in the conductivity, and is left out of the shares of the heat and of the medians.", "Wavevectors q are in the reciprocal axes of the conventional cell.", "The vibrations are calculated without spin–orbit coupling, which can shift them with such heavy atoms.", "The remaining notes are on the crystal's structure and ground state.", "Without spin–orbit coupling, the gap in r²SCAN of a compound of Pb, Bi or Po can be far wider than the real one, as it is in PbTe and Bi₂Te₃.", "With spin–orbit coupling a gap in r²SCAN is usually too narrow, so it needn't be nearer the real one than the gap without."], "caution": "Some of these results are doubtful; see the notes after them.", "structure": {"cell": {"a": 6.844, "b": 4.105, "c": 7.88, "beta": 106.61}, "sites": [["La", "2e", 0.1889, 0.25, 0.4151], ["Bi", "2e", 0.1869, 0.25, 0.9308], ["O", "2e", 0.0071, 0.25, 0.6341], ["O", "2e", 0.9786, 0.25, 0.1107], ["Se", "2e", 0.5573, 0.25, 0.753]], "relaxed_in": "r²SCAN", "starting_structure": "a calculated one from the Alexandria database"}, "values": {"conductivity_W_per_m_K": 3.0, "conductivity_by_axis_W_per_m_K": {"a": 1.5, "b": 4.2, "c": 3.2}, "principal_conductivities_W_per_m_K": [1.5, 3.3, 4.2], "isotopically_pure_conductivity_W_per_m_K": 3.0, "conductivity_in_100_nm_grains_W_per_m_K": 2.3, "conductivity_by_axis_within_one_100_nm_grain_W_per_m_K": {"a": 1.2, "b": 3.4, "c": 2.2}, "frequency_below_which_heat_is_carried_in_100_nm_grains_cm-1": {"50%": 55, "90%": 316}, "percent_of_heat_by_the_lowest_three_branches_in_100_nm_grains": 57, "lattice_thermal_diffusivity_mm2_per_s": 1.7, "isochoric_heat_capacity_MJ_per_m3_K": 1.75, "heat_carriers": {"median_free_path_nm": 18, "median_speed_km_per_s": 2.1, "median_lifetime_ps": 8.5, "percent_of_heat_capacity_that_carries_half_the_heat": 1.8}, "heat_carriers_along_the_best_direction": {"median_speed_km_per_s": 1.5, "median_lifetime_ps": 5.9, "percent_of_heat_capacity_that_carries_half_the_heat": 2.5}, "heat_carriers_along_the_worst_direction": {"median_speed_km_per_s": 1.5, "median_lifetime_ps": 11, "percent_of_heat_capacity_that_carries_half_the_heat": 0.45}, "frequency_below_which_heat_is_carried_cm-1": {"50%": 42, "90%": 279}, "percent_of_heat_by_frequency_cm-1": {"0 to 50": 58, "50 to 100": 22, "100 to 150": 7, "150 to 200": 2, "200 to 250": 0, "250 to 300": 3, "300 to 350": 4, "over 350": 5}, "percent_of_heat_by_branch": {"1": 30, "2": 24, "3": 13, "4": 3, "5": 3, "6": 2, "7 to 30": 25}, "modes_that_carry_the_most_heat": [{"branch": 1, "at": "q = (1/9, 0, 0)", "equivalent_wavevectors": 2, "frequency_cm-1": 1, "speed_km_per_s": 4.9, "lifetime_ps": 89, "percent_of_heat": 6.0}, {"branch": 2, "at": "q = (0, 1/15, 1/7)", "equivalent_wavevectors": 4, "frequency_cm-1": 20, "speed_km_per_s": 2.4, "lifetime_ps": 52, "percent_of_heat": 1.5}, {"branch": 2, "at": "q = (1/9, 1/15, 0)", "equivalent_wavevectors": 4, "frequency_cm-1": 18, "speed_km_per_s": 2.3, "lifetime_ps": 57, "percent_of_heat": 1.5}, {"branch": 3, "at": "q = (0, 1/15, 0)", "equivalent_wavevectors": 2, "frequency_cm-1": 23, "speed_km_per_s": 4.1, "lifetime_ps": 28, "percent_of_heat": 1.3}, {"branch": 2, "at": "q = (0, 0, 1/7)", "equivalent_wavevectors": 2, "frequency_cm-1": 15, "speed_km_per_s": 2.3, "lifetime_ps": 75, "percent_of_heat": 1.3}, {"branch": 3, "at": "q = (0, 0, 1/7)", "equivalent_wavevectors": 2, "frequency_cm-1": 27, "speed_km_per_s": 4.3, "lifetime_ps": 21, "percent_of_heat": 1.2}, {"branch": 2, "at": "q = (0, 1/15, 0)", "equivalent_wavevectors": 2, "frequency_cm-1": 12, "speed_km_per_s": 2.3, "lifetime_ps": 83, "percent_of_heat": 1.2}, {"branch": 2, "at": "q = (1/9, 1/15, −1/7)", "equivalent_wavevectors": 4, "frequency_cm-1": 19, "speed_km_per_s": 2.2, "lifetime_ps": 38, "percent_of_heat": 0.9}], "heat_capacity_weighted_anharmonic_linewidth_percent_of_frequency": 3.2, "cubic_forces_at_classical_thermal_displacements_percent_of_harmonic": 16, "four_phonon_percent_of_heat_carrying_phonons_scattering": 9, "tunnelling_percent_of_conductivity": 8}, "ground_state": {"method": "r²SCAN", "program": "dft", "energy_above_hull_meV_per_atom": 48, "magnetic_order": "none"}, "notes_on_the_results": {"notes": ["The direction of the lowest principal value lies 7° from the normal to b and c.", "The conductivity would be 10% higher without four-phonon scattering, and 6% lower in the relaxation-time approximation.", "Our own correction for the longest sound waves, which phono3py's mesh samples poorly, gives 9% of the conductivity.", "The grains' walls are taken to scatter every phonon. The conductivity in grains includes 0.25 W/(m K) of tunnelling, which was calculated again with the walls' scattering added to the modes' widths. The values by axis within one grain include tunnelling.", "Tunnelling isn't calculated again for the mean values without four-phonon scattering and with one isotope of each element, but is held at 0.25 W/(m K).", "By the fitted force constants, the lowest optical mode at Γ is 61 cm⁻¹, moving the atoms mostly along b, with 53% of its kinetic energy on Bi and 39% on Se; and the lowest mode of the waves that double the cell, at q = (1/2, 0, 0), is 10 cm⁻¹, moving the atoms mostly along b, with 39% of its kinetic energy on Bi, 32% on La and 20% on Se. Under 40 cm⁻¹ the fit can be off by tens of cm⁻¹, and can hide a weak instability. A mode can be low because its atoms are heavy, so these shares needn't show which atom is held most loosely.", "In its harmonic spectrum, by frozen waves, a mode at Γ or on the zone's boundary is too soft, beside the calculation's noise, to be sure of its frequency or that it's real.", "The remaining notes are on the crystal's structure and ground state.", "The crystal lies 48 meV per atom above another structure of this formula, one from our own calculations in space group Cmcm."]}, "run_times": {"this_property": ["Drawing of randomly displaced supercells: 1 s on 4 vCPUs (AMD EPYC).", "r²SCAN single point, 108 runs: from 12 s (30 atoms, 4 k-points) to 35 s (50 atoms, 4 k-points) on 4 vCPUs (AMD EPYC), summing to 44 min.", "r²SCAN single point, 38 runs: from 8 s (40 atoms, 2×2×2 k-mesh) to 20 s (50 atoms, 2×2×2 k-mesh) on 16 vCPUs (AMD EPYC), summing to 8.6 min.", "r²SCAN DFPT permittivity and Born charges with their ground state (10 atoms, 72 k-points, further k-points of its own for the field's response): 33 s on 16 vCPUs (AMD EPYC).", "phono3py and FourPhonon, phonon Boltzmann transport with three-phonon scattering and randomly sampled four-phonon processes, after a fit of force constants to given forces (10 atoms, 945 three-phonon q-points): 6.9 min on 16 vCPUs (AMD EPYC).", "Together these used 7.2 vCPU-hours."]}}